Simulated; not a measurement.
{"formula": "V3Cr2Ga", "space_group": "P4/mmm", "property": "relaxed structure and formation energy", "method": {"name": "r²SCAN", "program": "dft", "known_error": "On magnetic metals in our tests, it missed measured formation enthalpies by 0.08 eV per atom and volumes by 2% on average. Its competing phases and elements may have used one too. Put on one zero, their energies agreed within 0.13 meV per atom in nine of ten, but about one magnetic run in fifty ended in another state."}, "notes": ["A learned potential took the relaxation's first steps, and DFT finished it. No distortion of lower symmetry was looked for, except any that an order of spins or orbitals brings, so the crystal may be unstable against one.", "The hull is built from a list of measured and predicted phases of these elements, in the same method. Most of those were relaxed by a learned potential and then loosely by DFT, which in a few left the potential's cell as it was.", "In our tests the cohesive energies of 22 transition metals missed by 0.4 eV per atom on average, and a compound carries its elements' errors in proportion.", "The states at the Fermi level are averaged over about 0.1 eV.", "A label such as V1 counts that element's sites, in the structure's order.", "The formation energy is relative to bcc V, antiferromagnetic bcc Cr and α-Ga.", "Our list of phases has no other structure of this formula, so none was compared.", "r²SCAN puts the magnetic metals Cr, Fe and Co too low in energy beside many of their compounds, so one that has been made can seem unstable, most of all where that element is among its competing phases. In our tests, the formation energies of CoSb, Co₂P, Zr₂Co, HfCo₂, FeGe, FeSi and Cr₃Si lay about 0.1 to 0.2 eV per atom above measured ones, but those of Pt's alloys with Cr or Fe (CrPt₃, FePt, FePt₃ and Fe₃Pt) lay about as far below.", "r²SCAN can give a metal moments that are too large, or that the real one lacks, and can choose the wrong order."], "values": {"formation_energy_eV_per_atom": -0.098, "energy_above_hull_meV_per_atom": 87, "cohesive_energy_eV_per_atom": 4.07, "band_gap_eV": 0.0, "states_at_fermi_level_per_eV_per_atom": 0.68, "unenhanced_sommerfeld_coefficient_mJ_per_K2_per_mol_of_atoms": 1.61, "density_g_per_cm3": 6.79, "volume_Å3_per_atom": 13.31, "magnetic_order": "antiferromagnetic", "kind_of_order_is_decided_in_this_method": true, "net_moment_μB_per_formula_unit": 0.0, "dimensions_of_bonding": 3, "is_polar": false, "nearest_neighbours_Å": {"V–Cr": 2.52, "V–Ga": 2.65}, "neighbours": {"V1": "8 Cr at 2.60 Å and 6 V (2 at 2.78 and 4 at 3.04 Å)", "V2": "4 Cr at 2.52 Å, 4 Ga at 2.65 Å and 6 V (1 at 2.78, 4 at 3.04 and 1 at 3.09 Å)", "Cr": "8 V (4 at 2.52 and 4 at 2.60 Å), 1 Ga at 2.87 Å and 5 Cr (1 at 2.93 and 4 at 3.04 Å)", "Ga": "8 V at 2.65 Å, 2 Cr at 2.87 Å and 4 Ga at 3.04 Å"}, "lowest_mixture_of_other_formulas": [{"formula": "V3Ga", "space_group": "Fm-3m", "share_of_atoms": 0.667, "formation_energy_eV_per_atom": -0.278, "structure_is_from": "our own calculations"}, {"formula": "Cr", "share_of_atoms": 0.333}], "energy_above_that_mixture_meV_per_atom": 87}, "structure": {"cell": {"a": 3.037, "c": 8.658}, "sites": [["V", "1a", 0, 0, 0], ["V", "2g", 0, 0, 0.3213], ["Cr", "2h", 0.5, 0.5, 0.169], ["Ga", "1d", 0.5, 0.5, 0.5]], "relaxed_in": "r²SCAN", "before_relaxation": {"source": "a calculated one from the Alexandria database", "space_group": "P4/mmm", "cell": {"a": 2.989, "c": 8.704}, "sites": [["V", "1a", 0, 0, 0], ["V", "2g", 0, 0, 0.3174], ["Cr", "2h", 0.5, 0.5, 0.1695], ["Ga", "1d", 0.5, 0.5, 0.5]]}}, "notes_on_the_results": {"notes": ["The relaxed crystal is itself among the listed phases, one from Alexandria."]}, "run_times": {"relaxation_and_ground_state": ["The learned potential PET-OMat, first guess at the structure, which DFT may not use (6 atoms): 8 s on 4 vCPUs (Intel Xeon).", "r²SCAN single point, 22 runs (spin-polarised): from 11 s (6 atoms, 128 k-points) to 6.8 min (6 atoms, 800 k-points, light settings) on 4 vCPUs, summing to 37 min.", "r²SCAN relaxation, 4 runs (6 atoms): from 6 s (486 k-points, 6 steps) to 20 s (486 k-points, spin-polarised, 6 steps) on 16 vCPUs, summing to 51 s.", "r²SCAN relaxation, 2 runs: 8 s (6 atoms, 432 k-points, 6 steps) and 31 s (12 atoms, 324 k-points, spin-polarised, 8 steps) on 4 vCPUs.", "r²SCAN single point, 25 runs: from 5 s (6 atoms, 600 k-points, light settings) to 42 s (12 atoms, 400 k-points, spin-polarised, light settings) on 4 vCPUs, summing to 7.9 min.", "r²SCAN single point, 6 runs (12 atoms, spin-polarised, light settings): from 7 s to 12 s (both of those: 300 k-points) on 16 vCPUs, summing to 54 s.", "r²SCAN single point (12 atoms, 400 k-points, spin-polarised, light settings): 4 s on one H100 GPU.", "r²SCAN single point with band energies (12 atoms, 576 k-points, bands at 162 k-points, spin-polarised): 3 s on one H100 GPU.", "Together these used 3.5 vCPU-hours and 7 s of an H100."]}}